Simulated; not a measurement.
{"formula": "Na3MoO4F", "space_group": "Pnma", "property": "orbital make-up of the electronic states", "method": {"name": "r²SCAN, with Löwdin's projections of the states", "program": "our DFT code", "known_error": "In our tests on 61 crystals, our DFT code and VASP agreed within 0.05 eV on a centre and 1 point on a share nine times in ten, but another choice of orbitals often changes a share by 10 to 60% of itself, and typically moves a centre by 0.1 eV, or by 0.3 for an early metal's d and 0.7 for a metal's p."}, "notes": ["Our DFT code projects the states on free atoms' orbitals, made orthogonal by Löwdin's method, and our own script averages over energy, so counts and shares are approximate.", "A shell's centre is the mean energy of the middle 80% of its filled states, over all its element's atoms, and its marks are the means around their 10% and 90% points. Its count includes its share of the bonds, so a formally empty shell has one too.", "What a shell has below the lowest energy that is counted, as in the 2s bands of N, O and F, is left out, so its count can be short.", "Energies are from the valence-band top, and states are counted down to −12 eV. A shell may have gaps between its marks, so its centre is a mean and needn't be a level. Weight in a distant band can pull a mark far out, and the centre too.", "The shares of the highest filled and the lowest empty state are means over any states that are degenerate with them. Those within 0.3 eV can differ, since a flatter band nearby can outweigh that state.", "The rest of the states lies in shells that aren't named, such as most elements' outer s, or in no orbital, as between the atoms. Most metals' empty p shells aren't projected on, so their neighbours' counts and shares take in part of that weight.", "The remaining notes are on the crystal's structure and ground state.", "In a wide-gap oxide of Ti, V, Nb, Ta, Mo or W, the gap in r²SCAN is typically 0 to 15% below the measured edge of absorption, by our tests."], "structure": {"cell": {"a": 5.544, "b": 7.48, "c": 12.807}, "sites": [["Na", "4c", 0.2259, 0.25, 0.1074], ["Na", "8d", 0.2251, 0.54, 0.8204], ["Mo", "4c", 0.2087, 0.25, 0.5844], ["O", "4c", 0.3228, 0.25, 0.4558], ["O", "4c", 0.3883, 0.25, 0.9201], ["O", "8d", 0.189, 0.5573, 0.1508], ["F", "4c", 0.0044, 0.25, 0.268]], "relaxed_in": "r²SCAN", "starting_structure": "a calculated one from the Materials Project"}, "values": {"filled_shells": {"Mo 4d": {"electrons_per_atom": 3.5, "centre_eV": -3.11, "lower_mark_eV": -3.4, "upper_mark_eV": -2.8}, "O 2p": {"electrons_per_atom": 4.9, "centre_eV": -1.37, "lower_mark_eV": -3.3, "upper_mark_eV": -0.2}, "F 2p": {"electrons_per_atom": 5.8, "centre_eV": -0.9, "lower_mark_eV": -1.7, "upper_mark_eV": -0.2}}, "shares_within_0.3_eV_of_the_valence_band_top_percent": {"O 2p": 81, "F 2p": 18, "the rest": 1}, "shares_within_0.3_eV_of_the_conduction_band_bottom_percent": {"Mo 4d": 55, "O 2p": 37, "the rest": 8}, "shares_of_the_highest_filled_state_percent": {"F 2p": 76, "O 2p": 23, "the rest": 1}, "shares_of_the_lowest_empty_state_percent": {"Mo 4d": 54, "O 2p": 34, "the rest": 13}}, "ground_state": {"method": "r²SCAN", "program": "our DFT code", "energy_above_hull_meV_per_atom": 15, "magnetic_order": "none"}, "run_times": {"this_property": ["Our DFT code, r²SCAN single point with density of states (36 atoms, 60 k-points, 400-point k-mesh for the density of states): 71 s on 16 vCPUs (AMD EPYC)."]}}